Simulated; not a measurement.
{"formula": "In3GaO6", "space_group": "Ia-3", "property": "refractive index and optical absorption", "method": {"name": "r²SCAN by independent particles, moved to HSE06's gap, without excitons, local fields, phonons or spin–orbit coupling", "program": "dft", "known_error": "In our tests on 54 crystals with direct gaps over 1.2 eV, it missed the refractive index measured below the gap by 3% on average, while Abbe numbers were about a quarter too high, and absorption near the edge was often only half the measured."}, "notes": ["The onsets share the error of HSE06's gap. In our tests on 31 oxides and halides of Zn, Cd, Ga, In, Ge, Sn or Sb, HSE06's gap was nearly always narrower than the measured one, by 0.55 eV on average.", "The remaining notes are on the crystal's structure and ground state.", "The gap of an oxide of Zn, Cd, In or tetravalent Sn in r²SCAN is often half the real one."], "caution": "The crystal's structure or ground state is in some doubt; see the notes after the results.", "structure": {"cell": {"a": 9.935}, "sites": [["In", "24d", 0.2864, 0, 0.25], ["Ga", "8a", 0, 0, 0], ["O", "48e", 0.0868, 0.1331, 0.6291]], "relaxed_in": "r²SCAN", "starting_structure": "an ordered model of a disordered alloy, made by putting other elements into a structure from the Materials Project or the Crystallography Open Database and relaxing it with the learned potential PET-OMat"}, "values": {"refractive_index_at_long_wavelengths": 1.98, "electronic_permittivity": 3.93, "refractive_index_at_589_nm": 2.04, "abbe_number": 22, "onset_of_direct_absorption_at_1_per_μm_eV": 3.5, "onset_above_band_gap_eV": 0.75, "onset_of_direct_absorption_at_10_per_μm_eV": 4.03, "direct_absorption_at_589_nm_per_μm": 0, "efficiency_of_an_ideal_solar_cell_0.5_μm_thick_by_direct_absorption_percent": 1.9}, "ground_state": {"method": "r²SCAN", "program": "dft", "energy_above_hull_meV_per_atom": 39, "magnetic_order": "none"}, "notes_on_the_results": {"notes": ["Every transition is moved up by 0.98 eV, which makes the least direct gap 2.83 eV, as in HSE06. The band gap in HSE06 is 2.75 eV, and without phonons nothing is absorbed between the two.", "The transition across r²SCAN's least direct gap, at Γ, is forbidden or nearly so: its Kane energy 2|p|²/m is under 0.01 eV. The first transition at that point whose mean Kane energy is 1 eV or more lies 0.71 eV higher.", "Direct absorption that is under 1 per μm, but can still matter in a thick piece, begins at the least direct gap of 2.83 eV.", "Up to 10 eV, the mean ε₂, smoothed, has peaks of 3.0 at 8.2 eV and 3.6 at 9.7 eV.", "Sunlight (AM1.5G) offers 3.5 mA/cm² above the band gap of 2.75 eV, of which a film 500 nm thick on a mirror, with no reflection at its front, absorbs 0.8 by direct transitions. With only the radiative loss of a perfect absorber with that gap, a film's efficiency would be 1.9%.", "The remaining notes are on the crystal's structure and ground state.", "Another structure of this formula, one from Alexandria in space group R-3, lies 19 meV per atom below the crystal."]}, "run_times": {"this_property": ["HSE06 single point with band energies (40 atoms, 3×3×3 k-mesh, bands at 4 k-points): 71 s on 16 vCPUs (AMD EPYC).", "r²SCAN single point with independent-particle optics, 2 runs (40 atoms, 32 k-points): 20 s (1 k-point for the optics, 55 empty bands) and 10 min (110 empty bands) on 4 vCPUs.", "Together these used 61 vCPU-minutes."]}}